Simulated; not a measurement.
{"formula": "Ag2Al2Te3Se", "space_group": "C2", "property": "large polarons", "method": {"name": "r²SCAN+rVV10, by Fröhlich's model and Feynman's solution of it, from the band masses, the Born charges and the vibrations at Γ, with the response to a field in r²SCAN", "program": "dft", "known_error": "In our tests on six simple semiconductors and halides, the electrons' coupling lay within 20% of the value that follows from measurements in five (listed by Devreese, arXiv:cond-mat/0004497) and was half of it in CuCl (whose measured phonon we took from memory), and holes, edges of d or f bands and compounds of Pb, Bi or Po weren't tested."}, "notes": ["Spin–orbit coupling is left out. Where an edge is made of the levels of Te or Se, other than s levels, it can change that carrier's mass severalfold, and the other values change with the mass.", "Masses are in electron masses, at the polar phonons' energy from each band edge, and α is the Fröhlich coupling. The model leaves out short-range forces, which can trap a carrier whatever its α.", "The remaining notes are on the crystal's structure and ground state.", "r²SCAN+rVV10 puts Cu's and Ag's filled d levels too high, so such a compound's gap is typically 0.6 to 1.1 eV too narrow, and can close.", "With spin–orbit coupling a gap in r²SCAN+rVV10 is usually too narrow, so it needn't be nearer the real one than the gap without."], "structure": {"cell": {"a": 13.175, "b": 6.289, "c": 6.218, "beta": 117.11}, "sites": [["Ag", "4c", 0.1188, 0, 0.8582], ["Al", "4c", 0.1205, 0.4774, 0.3822], ["Te", "2a", 0, 0.7102, 0], ["Te", "4c", 0.25, 0.7346, 0.7307], ["Se", "2b", 0, 0.27, 0.5]], "relaxed_in": "r²SCAN+rVV10", "starting_structure": "a calculated one from the Open Quantum Materials Database"}, "values": {"electron_frohlich_coupling": 0.251, "electron_polaron_binding_meV": 7.6, "electron_polaron_mass_m_e": 0.16, "hole_frohlich_coupling": 0.434, "hole_polaron_binding_meV": 13, "hole_polaron_mass_m_e": 0.46, "mean_longitudinal_polar_phonon_meV": 30}, "ground_state": {"method": "r²SCAN+rVV10", "program": "dft", "energy_above_hull_meV_per_atom": 15, "magnetic_order": "none"}, "notes_on_the_results": {"notes": ["ε∞ is 7.27 and ε₀ is 9.25, and 1/ε∞ − 1/ε₀, as a mean over directions, is 0.0293. The longitudinal polar modes that screen most lie between 15 and 44 meV.", "Electrons, at Γ: the conductivity mass is 0.15, and α uses ⟨√m⟩² = 0.15. Summed over the polar modes, α is 0.25, and with a mean phonon of 30 meV the length √(ħ/2mω) is 28.8 Å. The polaron is bound by 7.6 meV, and its mass is 0.16.", "Holes, at Γ: the conductivity mass is 0.41, and α uses ⟨√m⟩² = 0.45. Summed over the polar modes, α is 0.43, and with a mean phonon of 30 meV the length √(ħ/2mω) is 16.8 Å. The polaron is bound by 13.1 meV, and its mass is 0.46. With the band's anisotropy, the coupling adds to the polaron's mass, to first order, as α = 0.55 would in a round band. By direction and band, the masses run from about 0.15 to 1.5 or more, so one mass stands for them only roughly.", "Each band within 0.12 eV of an edge is calculated out to 0.4 Å⁻¹ from it, and interpolated smoothly between the calculated directions. The conductivity mass is from the carriers' mean squared speed in those bands, by Boltzmann's weights. Their kT is set to two fifths of the phonons' energy, so that a parabolic band's current would be carried at that energy.", "For the coupling and the range of masses, a band is taken as a parabola in each direction, which understates α and the polaron's mass where it flattens further out. Where it doesn't reach the phonons' energy, the parabola is fitted where it comes nearest to that, and is rough. In the coupling, a split-off band counts by its Boltzmann factor at 300 K, or is left out if it's over 0.04 eV away and flat in some direction. A polaron's mass is the conductivity mass times the factor that Feynman's whole solution gives for the ellipsoid that best fits its band."]}, "run_times": {"this_property": ["r²SCAN+rVV10 finite-difference Γ-point phonons with their ground state (8 atoms, 72 k-points): 73 s on 16 vCPUs (AMD EPYC).", "r²SCAN DFPT permittivity and Born charges with their ground state (8 atoms, 72 k-points, 6×6×6 k-mesh for the density and further k-points of its own for the field's response): 59 s on 16 vCPUs (AMD EPYC).", "r²SCAN+rVV10 single point with band energies (8 atoms, 48 k-points, bands at 105 k-points): 10 s on 16 vCPUs (AMD EPYC).", "r²SCAN+rVV10 single point with band energies, 2 runs (8 atoms, 48 k-points, bands at 10 k-points): 13 to 15 s each on 4 vCPUs (AMD EPYC).", "Together these used 40 vCPU-minutes."]}}